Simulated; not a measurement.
{"formula": "Y2Zn2Ga3", "space_group": "Cmcm", "property": "relaxed structure and formation energy", "method": {"name": "r²SCAN", "program": "dft", "known_error": "On alloys and other crystals with few anions or none in our tests, it missed measured formation enthalpies by 0.05 eV per atom and volumes by 1.5% on average. Its competing phases and elements may have used any of our builds. Put on one zero, their energies agreed within 0.13 meV per atom in nine of ten, but about one magnetic run in fifty ended in another state."}, "notes": ["A learned potential took the relaxation's first steps, and DFT finished it. No distortion of lower symmetry was looked for, except any that an order of spins or orbitals brings, so the crystal may be unstable against one.", "The hull is built from a list of measured and predicted phases of these elements, in the same method. Most of those were relaxed by a learned potential and then loosely by DFT, which in a few left the potential's cell as it was.", "In our tests the cohesive energies of 22 transition metals missed by 0.4 eV per atom on average, and a compound carries its elements' errors in proportion.", "The states at the Fermi level are averaged over about 0.1 eV.", "A label such as Y1 counts that element's sites, in the structure's order.", "The formation energy is relative to hcp Y (ferromagnetic in r²SCAN, unlike the real metal; the moments lower that metal by about 40 meV per Y atom), hcp Zn and α-Ga.", "Our list of phases has no other structure of this formula, so none was compared."], "structure": {"cell": {"a": 4.269, "b": 18.465, "c": 6.873}, "sites": [["Y", "4c", 0, 0.0501, 0.25], ["Y", "4c", 0, 0.8425, 0.25], ["Zn", "8f", 0, 0.3151, 0.5635], ["Ga", "4c", 0, 0.2241, 0.25], ["Ga", "8f", 0, 0.44, 0.0718]], "relaxed_in": "r²SCAN", "before_relaxation": {"source": "a calculated one from the Alexandria database", "space_group": "Cmcm", "cell": {"a": 4.304, "b": 18.612, "c": 6.916}, "sites": [["Y", "4c", 0, 0.0498, 0.25], ["Y", "4c", 0, 0.8429, 0.25], ["Zn", "8f", 0, 0.3147, 0.5622], ["Ga", "4c", 0, 0.2236, 0.25], ["Ga", "8f", 0, 0.4398, 0.0707]]}}, "values": {"formation_energy_eV_per_atom": -0.641, "energy_above_hull_meV_per_atom": 7, "cohesive_energy_eV_per_atom": 3.46, "band_gap_eV": 0.0, "states_at_fermi_level_per_eV_per_atom": 0.27, "unenhanced_sommerfeld_coefficient_mJ_per_K2_per_mol_of_atoms": 0.63, "density_g_per_cm3": 6.35, "volume_Å3_per_atom": 19.35, "magnetic_order": "none", "dimensions_of_bonding": 3, "is_polar": false, "nearest_neighbours_Å": {"Ga–Ga": 2.43, "Zn–Ga": 2.49, "Y–Ga": 3.05}, "neighbours": {"Y1": "9 Ga (4 at 3.08, 4 at 3.19 and 1 at 3.21 Å) and 4 Zn at 3.52 Å", "Y2": "6 Ga (4 at 3.05 and 2 at 3.06 Å) and 6 Zn (4 at 3.07 and 2 at 3.18 Å)", "Zn": "4 Ga (1 at 2.49, 2 at 2.59 and 1 at 2.73 Å), 1 Zn at 2.56 Å and 5 Y (2 at 3.07, 1 at 3.18 and 2 at 3.52 Å) [2 more Zn at 3.33 Å]", "Ga1": "6 Zn (4 at 2.59 and 2 at 2.73 Å) and 3 Y (2 at 3.06 and 1 at 3.21 Å)", "Ga2": "2 Ga at 2.43 and 2.45 Å, 1 Zn at 2.49 Å and 6 Y (2 at 3.05, 2 at 3.08 and 2 at 3.19 Å)"}, "shortest_distances_of_other_pairs_Å": {"Y–Y": 3.83}, "lowest_mixture_of_other_formulas": [{"formula": "Y3Zn4Ga4", "space_group": "Immm", "share_of_atoms": 0.786, "formation_energy_eV_per_atom": -0.614, "structure_is_by_analogy": true}, {"formula": "YGa2", "space_group": "P6/mmm", "share_of_atoms": 0.214, "formation_energy_eV_per_atom": -0.773, "structure_is_from": "the Materials Project"}], "energy_above_that_mixture_meV_per_atom": 7}, "notes_on_the_results": {"notes": ["The relaxed crystal is itself among the listed phases, one from Alexandria.", "No lower state came from starting with parallel spins.", "Its electrons could fill whole bands, but these overlap the next by at least 1.71 eV."]}, "run_times": {"relaxation_and_ground_state": ["The learned potential PET-MAD, first guess at the structure, which DFT may not use (14 atoms): 8 s on 4 vCPUs (Intel Xeon).", "r²SCAN single point, 4 runs (14 atoms): from 14 s (120 k-points, light settings) to 31 s (120 k-points, spin-polarised, light settings) on 4 vCPUs (AMD EPYC), summing to 95 s.", "r²SCAN single point (14 atoms, 360 k-points): 12 s on 16 vCPUs (AMD EPYC).", "r²SCAN relaxation (14 atoms, 162 k-points, 5 steps): 15 s on 16 vCPUs (AMD EPYC).", "r²SCAN single point with band energies (14 atoms, 162 k-points, bands at 166 k-points): 14 s on 16 vCPUs (AMD EPYC).", "Together these used 18 vCPU-minutes."]}}